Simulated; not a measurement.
{"formula": "Th6AsSe2S3", "space_group": "C2/m", "property": "orbital make-up of the electronic states", "method": {"name": "r²SCAN, with Löwdin's projections of the states", "program": "our DFT code", "known_error": "In our tests on 61 crystals, our DFT code and VASP agreed within 0.05 eV on a centre and 1 point on a share nine times in ten, but another choice of orbitals often changes a share by 10 to 60% of itself, and typically moves a centre by 0.1 eV, or by 0.3 for an early metal's d and 0.7 for a metal's p."}, "notes": ["Our DFT code projects the states on free atoms' orbitals, made orthogonal by Löwdin's method, and our own script averages over energy, so counts and shares are approximate.", "A shell's centre is the mean energy of the middle 80% of its filled states, over all its element's atoms, and its marks are the means around their 10% and 90% points. Its count includes its share of the bonds, so a formally empty shell has one too.", "Energies are from the Fermi level, and states are counted down to −12 eV, or −17 for Th 6d, As 4s, As 4p, Se 4p and S 3p. A shell may have gaps between its marks, so its centre is a mean and needn't be a level. Weight in a distant band can pull a mark far out, and the centre too.", "Densities of states are of both spins, and are converged to about 5%, except beside narrow peaks and in dips. Those at the Fermi level are averaged over about 0.1 eV, so beside a steep edge they take in its tail.", "The rest of the states lies in shells that aren't named, such as most elements' outer s, or in no orbital, as between the atoms. Most metals' empty p shells aren't projected on, so their neighbours' counts and shares take in part of that weight.", "The d shell of Th is wide enough to take in part of the neighbours' states, so its weight in the filled states and at the Fermi level can be too high.", "The f shell of Th is empty in the free atom, so its count is mixed in from other states, and its weight in the filled states and at the Fermi level depends much on the projection.", "These states are calculated without spin–orbit coupling, which would split Se 4p, Th 5f and Th 6d."], "structure": {"cell": {"a": 7.151, "b": 12.385, "c": 7.18, "beta": 109.39}, "sites": [["Th", "4i", 0.2418, 0, 0.7342], ["Th", "8j", 0.246, 0.335, 0.7336], ["As", "2a", 0, 0, 0], ["Se", "4g", 0, 0.3331, 0], ["S", "2d", 0, 0.5, 0.5], ["S", "4h", 0, 0.1665, 0.5]], "relaxed_in": "r²SCAN", "starting_structure": "a calculated one from the Alexandria database"}, "values": {"filled_shells": {"Th 6d": {"electrons_per_atom": 2.7, "centre_eV": null, "lower_mark_eV": null, "upper_mark_eV": -0.4}, "Th 5f": {"electrons_per_atom": 0.6, "centre_eV": -1.95, "lower_mark_eV": -5.5, "upper_mark_eV": -0.2}, "As 4s": {"electrons_per_atom": 1.4, "centre_eV": -11.25, "lower_mark_eV": -11.3, "upper_mark_eV": -10.7}, "As 4p": {"electrons_per_atom": 3.6, "centre_eV": -3.36, "lower_mark_eV": -4.5, "upper_mark_eV": -2.9}, "Se 4p": {"electrons_per_atom": 4.3, "centre_eV": -4.99, "lower_mark_eV": -6.3, "upper_mark_eV": -4.3}, "S 3p": {"electrons_per_atom": 4.2, "centre_eV": -5.44, "lower_mark_eV": -6.3, "upper_mark_eV": -4.3}}, "states_at_the_fermi_level_per_eV_per_atom": 0.58, "mean_states_per_eV_per_atom_in_ranges_from_the_fermi_level": {"−1.5 to 0 eV": 0.48, "−0.3 to 0 eV": 0.61, "0 to 0.3 eV": 0.7, "0 to 1.5 eV": 1.35}, "shares_at_the_fermi_level_percent": {"Th 6d": 54, "Th 5f": 35, "S 3p": 2, "Se 4p": 1, "As 4p": 1, "the rest": 8}, "states_at_the_fermi_level_per_eV_per_atom_of_its_element": {"Th 6d": 0.62, "Th 5f": 0.41, "As 4s": 0.001, "As 4p": 0.054, "Se 4p": 0.034, "S 3p": 0.039}}, "ground_state": {"method": "r²SCAN", "program": "our DFT code", "energy_above_hull_meV_per_atom": 2, "magnetic_order": "none"}, "notes_on_the_results": {"notes": ["Part of Th 6d lies far down, among the s bands, which pull its lower mark down to −9.6 eV, and can pull its centre too, which comes out at −3.39 eV, so neither is given as a value.", "Within 1.5 eV of the Fermi level the density of states, per eV and atom and averaged over about 0.1 eV, is highest (3.02) at the upper end of that range. Within 1.5 eV of the Fermi level it is lowest (0.35) at the lower end of that range."]}, "run_times": {"this_property": ["Our DFT code, r²SCAN single point with density of states (12 atoms, 6×6×6 k-mesh, 1,210-point k-mesh for the density of states): 2.2 min on 16 vCPUs (Intel Xeon)."]}}